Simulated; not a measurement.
{"material": "amorphous Ti₀.₆Si₀.₄O₂ on 4H-SiC", "family": "amorphous insulators on GaN and silicon carbide", "design": {"channel": "4H-SiC", "host": "Ti", "guest": "Si", "share": 0.4, "nitrogen": 0}, "what": "one cell of amorphous Ti₀.₆Si₀.₄O₂", "formula": "Ti21O70Si14", "method": "Quenched from the melt with the learned potential PET-MAD, which also gave the vibrations, and relaxed with its cell in r²SCAN (our DFT code). The gap with vibrations is from one snapshot, so its difference from the gap at rest is noisy. A gap is at Γ. It passes over one filled level for every 20 anions, and up to as many empty ones that are spread over fewer than ten atoms. The optical permittivity is from r²SCAN in VASP.", "check_against_measurements": {"summary": "Barriers for holes were compared with 18 photoemission values from three groups, mostly of simple oxides on GaN. A change of insulator within one group's values was 0.63 eV off, against 1.03 eV for predicting no change, but among the metal oxides alone it was hardly better than predicting no change. Barriers for electrons failed the same check (1.6 eV off, no better than no change), and oxynitrides, the interface's own dipole and the other properties are unchecked.", "properties": {"barrier for holes": {"bar": "missed, with an error in a change of 0.63 eV, where 0.5 was allowed and predicting no change gives 1.03", "least_change_taken_as_resolved": "0.65 eV"}}, "failed": {"barrier for electrons": "an error in a change of 1.63 eV, against a bar of 0.50 and 1.60 for predicting no change"}}, "caveats": ["The hybrid's gaps of these glasses can miss those of real films by about 2 eV either way. Silica's is 9.9 eV against a measured 8.9 (Afanas'ev and Stesmans, 2000), and MgO's barriers on GaN are 2.3 eV for holes and 0.1 for electrons, against a measured 1.2 and 2.8 (Supardan and colleagues, 2019)."], "caution": "Some of these results are doubtful; see the notes after them.", "quench_ps": 13.8, "partly_crystallised": false, "density_g_cm3": 2.748, "optical_permittivity_zz": 3.315, "gap_ev": {"r2scan": 3.663, "hse06": 4.891, "dielectric_dependent_pbe0": 6.19, "dielectric_dependent_pbe0_with_vibrations": 6.011}, "cations": {"Si": {"anions_around": 4.0, "median_bond_angstrom": 1.624}, "Ti": {"anions_around": 4.952, "median_bond_angstrom": 1.848}}, "largest_force_left_ev_angstrom": 0.042, "structure_from_learned_potential": {"lattice_angstrom": [[11.452, 0.0, 0.0], [0.0, 11.452, 0.0], [0.0, 0.0, 11.452]], "sites_fractional": [["O", 0.526, 0.7374, 0.0074], ["O", 0.5093, 0.7855, 0.3834], ["O", 0.1036, 0.8259, 0.4192], ["O", 0.8144, 0.38, 0.5073], ["O", 0.9395, 0.5053, 0.7084], ["O", 0.3208, 0.3944, 0.9368], ["Si", 0.2234, 0.4211, 0.0386], ["Ti", 0.6064, 0.315, 0.0694], ["Ti", 0.7738, 0.9773, 0.5643], ["Si", 0.2083, 0.7735, 0.3433], ["Si", 0.941, 0.687, 0.0083], ["Si", 0.4325, 0.6658, 0.3813], ["Ti", 0.0073, 0.4331, 0.8492], ["O", 0.1287, 0.577, 0.827], ["O", 0.4972, 0.2469, 0.1597], ["O", 0.5503, 0.4561, 0.6484], ["Ti", 0.8865, 0.2139, 0.148], ["O", 0.2922, 0.8774, 0.2852], ["O", 0.4854, 0.577, 0.4749], ["Ti", 0.4517, 0.0017, 0.6297], ["O", 0.8095, 0.0812, 0.1823], ["O", 0.6824, 0.9427, 0.9983], ["Ti", 0.7975, 0.9187, 0.8908], ["Si", 0.4319, 0.4874, 0.5704], ["O", 0.8896, 0.7653, 0.7226], ["O", 0.9194, 0.9243, 0.5225], ["O", 0.942, 0.9415, 0.3005], ["O", 0.4107, 0.9357, 0.9498], ["O", 0.3178, 0.2166, 0.3565], ["O", 0.7114, 0.6223, 0.6785], ["Ti", 0.9931, 0.6427, 0.74], ["Ti", 0.6004, 0.3166, 0.7859], ["O", 0.1538, 0.6939, 0.2405], ["Ti", 0.884, 0.1514, 0.7884], ["O", 0.11, 0.3771, 0.7269], ["O", 0.0787, 0.7094, 0.0265], ["O", 0.6487, 0.2748, 0.3661], ["O", 0.4368, 0.2939, 0.7691], ["Si", 0.345, 0.2434, 0.4928], ["O", 0.0425, 0.1048, 0.771], ["O", 0.2526, 0.3257, 0.14], ["O", 0.029, 0.177, 0.0712], ["O", 0.4323, 0.6135, 0.2489], ["Ti", 0.6078, 0.1337, 0.441], ["O", 0.3153, 0.7516, 0.818], ["O", 0.9035, 0.0593, 0.923], ["O", 0.8876, 0.6484, 0.1342], ["Si", 0.6085, 0.5522, 0.741], ["O", 0.5137, 0.6394, 0.7926], ["O", 0.3328, 0.5426, 0.651], ["Si", 0.3372, 0.273, 0.8669], ["O", 0.5573, 0.467, 0.071], ["O", 0.3495, 0.0484, 0.7509], ["Ti", 0.4346, 0.9233, 0.361], ["O", 0.695, 0.8137, 0.8159], ["O", 0.9031, 0.2867, 0.2862], ["O", 0.3087, 0.0648, 0.1549], ["O", 0.5135, 0.0593, 0.3377], ["O", 0.3735, 0.9463, 0.505], ["O", 0.8839, 0.8118, 0.9696], ["Si", 0.7511, 0.7566, 0.6978], ["O", 0.7506, 0.8549, 0.2116], ["O", 0.9278, 0.2931, 0.8665], ["O", 0.6112, 0.2471, 0.9239], ["O", 0.7692, 0.1542, 0.5186], ["O", 0.6505, 0.4577, 0.8379], ["Ti", 0.2349, 0.6403, 0.7311], ["Ti", 0.3469, 0.2126, 0.2013], ["Ti", 0.624, 0.8406, 0.1034], ["Ti", 0.081, 0.1193, 0.9338], ["O", 0.093, 0.4107, 0.9884], ["O", 0.4916, 0.8747, 0.7166], ["Si", 0.1901, 0.6801, 0.1045], ["Ti", 0.3493, 0.9195, 0.108], ["O", 0.2008, 0.0144, 0.9451], ["Si", 0.8187, 0.2658, 0.588], ["O", 0.7294, 0.9973, 0.3885], ["Si", 0.8066, 0.9728, 0.2725], ["O", 0.1181, 0.6966, 0.6467], ["O", 0.7685, 0.5213, 0.3084], ["O", 0.3805, 0.3791, 0.5003], ["Si", 0.9654, 0.8524, 0.4099], ["O", 0.947, 0.228, 0.6347], ["O", 0.6479, 0.678, 0.1757], ["Ti", 0.4645, 0.7839, 0.8417], ["O", 0.9248, 0.5904, 0.9069], ["O", 0.799, 0.0175, 0.7319], ["O", 0.7165, 0.8309, 0.5842], ["O", 0.3799, 0.1634, 0.9484], ["O", 0.8888, 0.7354, 0.377], ["O", 0.4952, 0.9024, 0.1755], ["Ti", 0.7992, 0.6697, 0.2604], ["O", 0.7595, 0.3064, 0.1095], ["O", 0.2982, 0.6951, 0.4198], ["O", 0.2505, 0.5541, 0.0813], ["Ti", 0.117, 0.2342, 0.6835], ["Ti", 0.519, 0.611, 0.1155], ["Si", 0.3333, 0.0403, 0.8899], ["O", 0.2865, 0.7783, 0.0761], ["O", 0.2306, 0.2156, 0.573], ["O", 0.4612, 0.1719, 0.5359], ["O", 0.2047, 0.2195, 0.8382], ["O", 0.6035, 0.0257, 0.5744], ["O", 0.7401, 0.2632, 0.7102], ["Ti", 0.7785, 0.3676, 0.3529]]}, "structure_after_r2scan": {"lattice_angstrom": [[11.119, -0.122, 0.473], [-0.122, 11.532, -0.068], [0.473, -0.068, 11.889]], "sites_fractional": [["O", 0.534, 0.7422, 0.0173], ["O", 0.5119, 0.778, 0.361], ["O", 0.0947, 0.8131, 0.4193], ["O", 0.8331, 0.3743, 0.5074], ["O", 0.9302, 0.4933, 0.7511], ["O", 0.3262, 0.3905, 0.9265], ["Si", 0.2208, 0.4211, 0.0281], ["Ti", 0.6145, 0.3132, 0.0618], ["Ti", 0.7627, 0.9754, 0.5649], ["Si", 0.2038, 0.7687, 0.3352], ["Si", 0.9462, 0.7101, 0.0298], ["Si", 0.4312, 0.6582, 0.3608], ["Ti", 0.0407, 0.4093, 0.8261], ["O", 0.1252, 0.5643, 0.8268], ["O", 0.4939, 0.2491, 0.152], ["O", 0.5231, 0.4871, 0.6411], ["Ti", 0.8877, 0.2162, 0.1524], ["O", 0.291, 0.8808, 0.2899], ["O", 0.4783, 0.5713, 0.4503], ["Ti", 0.4468, 0.9588, 0.6403], ["O", 0.8131, 0.0843, 0.2043], ["O", 0.6881, 0.9465, 0.0024], ["Ti", 0.8046, 0.9081, 0.8905], ["Si", 0.4131, 0.5124, 0.5634], ["O", 0.8649, 0.7765, 0.7657], ["O", 0.9156, 0.9278, 0.5214], ["O", 0.9469, 0.9376, 0.3031], ["O", 0.4063, 0.9401, 0.9575], ["O", 0.3252, 0.2471, 0.3488], ["O", 0.6995, 0.6294, 0.6986], ["Ti", 0.9711, 0.6399, 0.7838], ["Ti", 0.6132, 0.2943, 0.7878], ["O", 0.149, 0.6945, 0.2345], ["Ti", 0.8979, 0.1305, 0.7596], ["O", 0.1287, 0.3725, 0.6938], ["O", 0.0902, 0.728, 0.0269], ["O", 0.6737, 0.2703, 0.3576], ["O", 0.4519, 0.2797, 0.7624], ["Si", 0.3518, 0.2633, 0.4807], ["O", 0.0577, 0.0836, 0.7417], ["O", 0.2468, 0.3331, 0.1302], ["O", 0.0181, 0.1735, 0.0559], ["O", 0.4365, 0.6026, 0.2339], ["Ti", 0.6115, 0.1393, 0.4407], ["O", 0.3042, 0.7521, 0.852], ["O", 0.9063, 0.0447, 0.8992], ["O", 0.9035, 0.6649, 0.1552], ["Si", 0.5862, 0.5489, 0.7445], ["O", 0.4969, 0.6238, 0.8282], ["O", 0.3194, 0.5957, 0.6331], ["Si", 0.3398, 0.2683, 0.8583], ["O", 0.5779, 0.4652, 0.0546], ["O", 0.3596, 0.0309, 0.7587], ["Ti", 0.4343, 0.9178, 0.3681], ["O", 0.6593, 0.8251, 0.8296], ["O", 0.9163, 0.3085, 0.272], ["O", 0.3032, 0.0722, 0.1577], ["O", 0.5158, 0.0535, 0.3505], ["O", 0.3716, 0.924, 0.5122], ["O", 0.8807, 0.8277, 0.9947], ["Si", 0.7301, 0.7649, 0.7186], ["O", 0.7488, 0.8588, 0.2198], ["O", 0.9671, 0.2585, 0.8455], ["O", 0.6204, 0.2387, 0.9237], ["O", 0.7678, 0.1529, 0.5206], ["O", 0.6392, 0.4438, 0.8135], ["Ti", 0.2261, 0.6645, 0.7478], ["Ti", 0.3362, 0.2243, 0.1961], ["Ti", 0.6346, 0.8445, 0.1075], ["Ti", 0.0657, 0.1231, 0.9154], ["O", 0.0925, 0.4021, 0.9769], ["O", 0.4776, 0.8306, 0.7128], ["Si", 0.1951, 0.685, 0.1014], ["Ti", 0.3562, 0.927, 0.1197], ["O", 0.1851, 0.0198, 0.933], ["Si", 0.8345, 0.2589, 0.5809], ["O", 0.7287, 0.9885, 0.4012], ["Si", 0.8089, 0.9707, 0.2821], ["O", 0.0956, 0.7297, 0.7036], ["O", 0.7637, 0.5259, 0.3152], ["O", 0.3456, 0.3969, 0.5221], ["Si", 0.9578, 0.8521, 0.4108], ["O", 0.9654, 0.2132, 0.6127], ["O", 0.6613, 0.6773, 0.1649], ["Ti", 0.4631, 0.7769, 0.8609], ["O", 0.9147, 0.6196, 0.933], ["O", 0.7933, 0.0136, 0.7225], ["O", 0.7108, 0.8297, 0.6031], ["O", 0.3706, 0.1631, 0.9409], ["O", 0.8679, 0.7418, 0.3868], ["O", 0.5025, 0.9163, 0.1756], ["Ti", 0.7916, 0.6746, 0.2702], ["O", 0.7674, 0.2963, 0.0973], ["O", 0.2915, 0.6874, 0.4], ["O", 0.2425, 0.5561, 0.0673], ["Ti", 0.1318, 0.2194, 0.6692], ["Ti", 0.5358, 0.6081, 0.1049], ["Si", 0.3291, 0.0351, 0.8939], ["O", 0.3022, 0.7804, 0.0873], ["O", 0.2465, 0.1918, 0.5576], ["O", 0.4833, 0.2178, 0.5068], ["O", 0.208, 0.2223, 0.8192], ["O", 0.5859, 0.029, 0.5819], ["O", 0.7648, 0.2557, 0.7096], ["Ti", 0.7934, 0.3764, 0.3591]]}, "notes_on_the_results": {"known_limit": "Against 12 measured cases on GaN and SiC, ten of this method's conduction edges were within about 0.8 eV, as often high as low. MgO's was about 3 eV too low, and that of an oxide of Al and Ti 1.5 eV too high. So a change in the barrier for electrons between insulators was no better than predicting none. "}, "run_times": ["r²SCAN and HSE06 on the channel's crystal in our DFT code (8 atoms): 8 s on 16 vCPUs (Intel Xeon).", "melt, quench and vibrations of the glass with PET-MAD, 6 runs (105 atoms): 3,016 to 3,149 s each on 4 vCPUs (AMD EPYC).", "r²SCAN relaxation of the glass in our DFT code, 6 runs (105 atoms): 225 to 812 s each on 16 vCPUs (AMD EPYC, Intel Xeon).", "levels of the glass in our DFT code, once with HSE06 and twice with dielectric-dependent PBE0, 6 runs (105 atoms): 251 to 456 s each on 16 vCPUs (AMD EPYC, Intel Xeon).", "melt and quench of the insulator on the channel with PET-MAD, 10 runs (285 atoms): 754 to 2,300 s each on 16 vCPUs (AMD EPYC, Intel Xeon).", "r²SCAN relaxation of the stack in our DFT code, 10 runs (381 atoms): 159 to 376 s each on 16 vCPUs (AMD EPYC, Intel Xeon)."]}